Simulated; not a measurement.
{"material": "amorphous Hf₀.₉Zn₀.₁O₁.₁₆N₀.₅ on 4H-SiC", "family": "amorphous insulators on GaN and silicon carbide", "design": {"channel": "4H-SiC", "host": "Hf", "guest": "Zn", "share": 0.1, "nitrogen": 0.3}, "what": "one cell of amorphous Hf₀.₉Zn₀.₁O₁.₁₆N₀.₅", "formula": "Hf36Zn4N20O46", "method": "Quenched from the melt with the learned potential PET-MAD, which also gave the vibrations, and relaxed with its cell in r²SCAN (our DFT code). The gap with vibrations is from one snapshot, so its difference from the gap at rest is noisy. A gap is at Γ. It passes over one filled level for every 20 anions, and up to as many empty ones that are spread over fewer than ten atoms. The optical permittivity is from r²SCAN in VASP.", "check_against_measurements": {"summary": "Barriers for holes were compared with 18 photoemission values from three groups, mostly of simple oxides on GaN. A change of insulator within one group's values was 0.63 eV off, against 1.03 eV for predicting no change, but among the metal oxides alone it was hardly better than predicting no change. Barriers for electrons failed the same check (1.6 eV off, no better than no change), and oxynitrides, the interface's own dipole and the other properties are unchecked.", "properties": {"barrier for holes": {"bar": "missed, with an error in a change of 0.63 eV, where 0.5 was allowed and predicting no change gives 1.03", "least_change_taken_as_resolved": "0.65 eV"}}, "failed": {"barrier for electrons": "an error in a change of 1.63 eV, against a bar of 0.50 and 1.60 for predicting no change"}}, "known_limit": "Against 12 measured cases on GaN and SiC, ten of this method's conduction edges were within about 0.8 eV, as often high as low. MgO's was about 3 eV too low, and that of an oxide of Al and Ti 1.5 eV too high. So a change in the barrier for electrons between insulators was no better than predicting none.", "caveats": ["By our own rule, a cell is partly crystallised if its cations' strongest Bragg peak is over half a perfect crystal's. Glassy ones have 0.15 to 0.4 of it, and some lie between.", "The hybrid's gaps of these glasses can miss those of real films by about 2 eV either way. Silica's is 9.9 eV against a measured 8.9 (Afanas'ev and Stesmans, 2000), and MgO's barriers on GaN are 2.3 eV for holes and 0.1 for electrons, against a measured 1.2 and 2.8 (Supardan and colleagues, 2019)."], "quench_ps": 14.1, "partly_crystallised": false, "density_g_cm3": 9.086, "optical_permittivity_zz": 4.962, "gap_ev": {"r2scan": 3.523, "hse06": 4.401, "dielectric_dependent_pbe0": 4.741, "dielectric_dependent_pbe0_with_vibrations": 4.502}, "cations": {"Hf": {"anions_around": 6.167, "median_bond_angstrom": 2.13}, "Zn": {"anions_around": 4.0, "median_bond_angstrom": 1.967}}, "largest_force_left_ev_angstrom": 0.022, "structure_from_learned_potential": {"lattice_angstrom": [[11.149, 0.0, 0.0], [0.0, 11.149, 0.0], [0.0, 0.0, 11.149]], "sites_fractional": [["Hf", 0.4089, 0.6612, 0.9223], ["Hf", 0.3296, 0.4683, 0.3369], ["Hf", 0.0233, 0.9293, 0.0268], ["Zn", 0.2522, 0.7673, 0.4993], ["N", 0.0062, 0.5272, 0.5201], ["Hf", 0.1694, 0.927, 0.3096], ["Zn", 0.5967, 0.8474, 0.7417], ["Hf", 0.3056, 0.9679, 0.0494], ["N", 0.8089, 0.8424, 0.3709], ["O", 0.4846, 0.2212, 0.6963], ["O", 0.3274, 0.097, 0.4434], ["Zn", 0.5871, 0.5137, 0.4369], ["N", 0.5236, 0.695, 0.773], ["Hf", 0.3238, 0.9216, 0.7746], ["N", 0.0575, 0.0702, 0.3648], ["O", 0.5595, 0.8889, 0.375], ["O", 0.1247, 0.439, 0.0904], ["O", 0.541, 0.46, 0.6863], ["N", 0.2775, 0.5765, 0.5012], ["Hf", 0.6994, 0.9888, 0.4396], ["O", 0.667, 0.1435, 0.0116], ["Hf", 0.6108, 0.5526, 0.1304], ["N", 0.7905, 0.5627, 0.0898], ["N", 0.7645, 0.564, 0.609], ["O", 0.6717, 0.1157, 0.5663], ["Hf", 0.8603, 0.886, 0.7366], ["Hf", 0.9355, 0.4396, 0.1311], ["Hf", 0.3211, 0.1869, 0.6043], ["O", 0.5477, 0.664, 0.5093], ["Hf", 0.2147, 0.2847, 0.0774], ["Hf", 0.9437, 0.1545, 0.2466], ["N", 0.9567, 0.9932, 0.8643], ["N", 0.8702, 0.3087, 0.9963], ["N", 0.6576, 0.3627, 0.4474], ["N", 0.1006, 0.7924, 0.4156], ["O", 0.803, 0.1199, 0.3565], ["Hf", 0.4096, 0.6249, 0.64], ["O", 0.9837, 0.1871, 0.7393], ["O", 0.7158, 0.9986, 0.8248], ["Hf", 0.8323, 0.7116, 0.2332], ["Hf", 0.8707, 0.6706, 0.9473], ["O", 0.6969, 0.8746, 0.5986], ["N", 0.3258, 0.5473, 0.7876], ["O", 0.3779, 0.8328, 0.9309], ["Hf", 0.6855, 0.2669, 0.3006], ["Hf", 0.1716, 0.4848, 0.8958], ["O", 0.1527, 0.4168, 0.3716], ["Hf", 0.8485, 0.4423, 0.4514], ["O", 0.3197, 0.7885, 0.6531], ["N", 0.8649, 0.3388, 0.2801], ["Hf", 0.1692, 0.4237, 0.5713], ["O", 0.9136, 0.0599, 0.0952], ["O", 0.6231, 0.3679, 0.1586], ["O", 0.4908, 0.5534, 0.2918], ["O", 0.9732, 0.7416, 0.8026], ["Hf", 0.6631, 0.5738, 0.7677], ["Hf", 0.9356, 0.604, 0.6758], ["O", 0.0627, 0.4702, 0.7403], ["O", 0.647, 0.7219, 0.2087], ["O", 0.5784, 0.1195, 0.3256], ["N", 0.8599, 0.3073, 0.5796], ["O", 0.2713, 0.3325, 0.706], ["O", 0.4872, 0.9797, 0.7309], ["Hf", 0.5547, 0.1106, 0.8446], ["O", 0.5907, 0.5054, 0.9415], ["Hf", 0.4179, 0.3773, 0.8009], ["Hf", 0.2023, 0.2234, 0.3574], ["N", 0.9874, 0.5979, 0.241], ["O", 0.3139, 0.382, 0.9578], ["O", 0.1803, 0.9317, 0.9036], ["O", 0.84, 0.5169, 0.8252], ["O", 0.4448, 0.906, 0.1626], ["Hf", 0.1003, 0.6081, 0.3838], ["O", 0.2358, 0.6365, 0.984], ["Hf", 0.6773, 0.3295, 0.9786], ["Hf", 0.6782, 0.2776, 0.6204], ["O", 0.4056, 0.0635, 0.9336], ["Hf", 0.1162, 0.1099, 0.8411], ["N", 0.1619, 0.8574, 0.1399], ["Hf", 0.4768, 0.7561, 0.2589], ["O", 0.4648, 0.6583, 0.0928], ["N", 0.739, 0.2603, 0.8054], ["O", 0.0904, 0.2482, 0.2091], ["Hf", 0.9221, 0.343, 0.816], ["O", 0.2404, 0.6143, 0.2502], ["O", 0.3408, 0.3369, 0.4692], ["Hf", 0.7305, 0.7188, 0.5042], ["O", 0.9183, 0.9937, 0.5943], ["O", 0.2851, 0.0643, 0.2212], ["O", 0.1005, 0.2983, 0.8992], ["N", 0.9266, 0.7858, 0.0796], ["Zn", 0.9568, 0.8786, 0.4614], ["O", 0.3185, 0.3173, 0.2273], ["N", 0.2342, 0.068, 0.7094], ["Hf", 0.8232, 0.1132, 0.9267], ["O", 0.7488, 0.744, 0.8253], ["O", 0.3359, 0.8528, 0.3609], ["Hf", 0.9719, 0.1645, 0.5573], ["O", 0.0167, 0.5713, 0.9762], ["O", 0.5156, 0.2781, 0.9151], ["N", 0.1355, 0.2422, 0.5331], ["Hf", 0.1193, 0.6684, 0.1171], ["O", 0.1739, 0.1118, 0.0214], ["O", 0.8955, 0.7605, 0.5935], ["Hf", 0.4357, 0.0175, 0.319], ["O", 0.763, 0.591, 0.3673]]}, "structure_after_r2scan": {"lattice_angstrom": [[11.32, 0.044, 0.246], [0.044, 11.135, -0.173], [0.246, -0.173, 11.177]], "sites_fractional": [["Hf", 0.4111, 0.6621, 0.9266], ["Hf", 0.3308, 0.4693, 0.336], ["Hf", 0.0206, 0.9298, 0.0301], ["Zn", 0.2564, 0.7605, 0.4945], ["N", 0.0057, 0.5212, 0.5198], ["Hf", 0.1701, 0.9278, 0.3169], ["Zn", 0.6024, 0.8392, 0.7451], ["Hf", 0.3002, 0.9723, 0.0514], ["N", 0.8121, 0.8358, 0.3788], ["O", 0.4751, 0.2114, 0.7001], ["O", 0.3177, 0.0927, 0.4425], ["Zn", 0.5881, 0.5123, 0.4237], ["N", 0.5278, 0.6877, 0.7748], ["Hf", 0.3265, 0.9247, 0.7774], ["N", 0.0476, 0.073, 0.3759], ["O", 0.5598, 0.9169, 0.3653], ["O", 0.1109, 0.4392, 0.0892], ["O", 0.5623, 0.4374, 0.6983], ["N", 0.2824, 0.576, 0.5044], ["Hf", 0.702, 0.9791, 0.445], ["O", 0.6688, 0.1438, 0.0019], ["Hf", 0.6149, 0.5583, 0.1306], ["N", 0.7944, 0.5686, 0.0916], ["N", 0.7699, 0.5544, 0.6122], ["O", 0.6604, 0.1167, 0.5603], ["Hf", 0.8647, 0.8821, 0.742], ["Hf", 0.9271, 0.4388, 0.1333], ["Hf", 0.3179, 0.1888, 0.6021], ["O", 0.5537, 0.6577, 0.5179], ["Hf", 0.2088, 0.2913, 0.0799], ["Hf", 0.9377, 0.1551, 0.2558], ["N", 0.9577, 0.9859, 0.8684], ["N", 0.8683, 0.313, 0.996], ["N", 0.6627, 0.3643, 0.4505], ["N", 0.1063, 0.7906, 0.4204], ["O", 0.7724, 0.1094, 0.3284], ["Hf", 0.4083, 0.6326, 0.6396], ["O", 0.9723, 0.1799, 0.754], ["O", 0.7234, 0.0011, 0.8167], ["Hf", 0.8317, 0.7122, 0.235], ["Hf", 0.8754, 0.6727, 0.9479], ["O", 0.6922, 0.8694, 0.5959], ["N", 0.3349, 0.5476, 0.7892], ["O", 0.3691, 0.8309, 0.9307], ["Hf", 0.6775, 0.268, 0.297], ["Hf", 0.1765, 0.4843, 0.8898], ["O", 0.1544, 0.4157, 0.3757], ["Hf", 0.851, 0.4336, 0.451], ["O", 0.3221, 0.7921, 0.6515], ["N", 0.8638, 0.3362, 0.2779], ["Hf", 0.1691, 0.4258, 0.5706], ["O", 0.9201, 0.0681, 0.097], ["O", 0.6335, 0.3772, 0.158], ["O", 0.4888, 0.5574, 0.2905], ["O", 0.9762, 0.7402, 0.8005], ["Hf", 0.6657, 0.5658, 0.7729], ["Hf", 0.9359, 0.6012, 0.6761], ["O", 0.0666, 0.4737, 0.739], ["O", 0.6482, 0.7252, 0.2171], ["O", 0.5322, 0.1706, 0.2907], ["N", 0.8625, 0.2869, 0.5594], ["O", 0.2755, 0.3412, 0.7009], ["O", 0.4922, 0.9704, 0.7364], ["Hf", 0.5536, 0.1074, 0.8443], ["O", 0.5979, 0.5064, 0.9474], ["Hf", 0.4205, 0.3718, 0.7985], ["Hf", 0.2001, 0.2248, 0.3565], ["N", 0.9847, 0.5998, 0.2442], ["O", 0.3094, 0.3768, 0.9523], ["O", 0.1795, 0.9363, 0.9056], ["O", 0.8439, 0.5195, 0.8279], ["O", 0.4443, 0.9156, 0.1565], ["Hf", 0.0945, 0.6051, 0.3814], ["O", 0.2436, 0.6258, 0.9937], ["Hf", 0.6738, 0.3272, 0.9756], ["Hf", 0.682, 0.2788, 0.6198], ["O", 0.407, 0.0615, 0.9355], ["Hf", 0.1157, 0.1113, 0.8451], ["N", 0.1581, 0.8612, 0.1437], ["Hf", 0.4779, 0.7707, 0.2512], ["O", 0.4722, 0.6684, 0.0935], ["N", 0.7469, 0.2687, 0.8011], ["O", 0.0886, 0.2423, 0.2143], ["Hf", 0.9269, 0.3487, 0.8254], ["O", 0.2327, 0.6051, 0.2496], ["O", 0.3389, 0.3342, 0.4605], ["Hf", 0.7337, 0.7073, 0.5116], ["O", 0.9197, 0.9873, 0.601], ["O", 0.2768, 0.0663, 0.2245], ["O", 0.1002, 0.3014, 0.8931], ["N", 0.929, 0.7861, 0.0844], ["Zn", 0.9573, 0.8684, 0.4658], ["O", 0.3112, 0.3214, 0.2204], ["N", 0.2378, 0.0704, 0.714], ["Hf", 0.8277, 0.1162, 0.9141], ["O", 0.7523, 0.7442, 0.831], ["O", 0.3373, 0.8503, 0.356], ["Hf", 0.9828, 0.155, 0.5648], ["O", 0.0252, 0.5808, 0.9702], ["O", 0.5169, 0.2785, 0.9137], ["N", 0.1392, 0.2428, 0.5401], ["Hf", 0.1165, 0.667, 0.1176], ["O", 0.1788, 0.1198, 0.0188], ["O", 0.8927, 0.754, 0.5959], ["Hf", 0.4341, 0.0345, 0.3099], ["O", 0.7644, 0.5867, 0.368]]}, "run_times": ["r²SCAN and HSE06 on the channel's crystal in our DFT code (8 atoms): 8 s on 16 vCPUs (Intel Xeon).", "melt, quench and vibrations of the glass with PET-MAD, 6 runs (106 atoms): 1,632 to 2,166 s each on 4 vCPUs (AMD EPYC).", "r²SCAN relaxation of the glass in our DFT code, 6 runs (106 atoms): 338 to 755 s each on 16 vCPUs (Intel Xeon).", "levels of the glass in our DFT code, once with HSE06 and twice with dielectric-dependent PBE0, 6 runs (106 atoms): 759 to 1,312 s each on 16 vCPUs (Intel Xeon).", "melt and quench of the insulator on the channel with PET-MAD, 10 runs (279 atoms): 999 to 1,825 s each on 16 vCPUs (AMD EPYC).", "r²SCAN relaxation of the stack in our DFT code, 10 runs (375 atoms): 282 to 526 s each on 16 vCPUs (Intel Xeon)."]}